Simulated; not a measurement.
{"formula": "Zr5TiAu2", "space_group": "P-4m2", "property": "Mössbauer parameters", "of": {"nucleus": "197Au"}, "method": {"name": "r²SCAN", "program": "dft", "known_error": "Those of linear gold(I) were 11 to 38% too small, and those of square-planar gold(III) up to 1.9 mm/s off, most of all where the measured one is near zero. These runs use the DFT code's usual PAW data, as the ground state did."}, "notes": ["The hyperfine field rests on the calculated magnetic order, leaves out its orbital and dipolar parts, which can be as large, and isn't given as a value. It has hardly been tested at this nucleus, and may be several times off.", "Spin–orbit coupling is left out, which can move the gradients at and beside Au. In our tests it moved some heavy elements' by next to nothing, and Bi's in Bi₂Se₃ by over half.", "The gradients are those of the magnetic state, whose order, uneven filling of the orbitals or slight distortion can give a site a gradient or an asymmetry that the structure's symmetry forbids.", "The line was fitted to shifts from −1.47 to +2.45 mm/s, so one outside that range may be further off.", "The remaining notes are on the crystal's structure and ground state.", "r²SCAN can give a metal moments that are too large, or that the real one lacks, and can choose the wrong order."], "structure": {"cell": {"a": 5.448, "c": 5.453}, "sites": [["Zr", "1a", 0, 0, 0], ["Zr", "4k", 0.2481, 0.5, 0.2562], ["Ti", "1d", 0, 0, 0.5], ["Au", "2g", 0, 0.5, 0.7531]], "relaxed_in": "r²SCAN", "starting_structure": "a calculated one from the Open Quantum Materials Database"}, "values": {"sites": {"Au": {"isomer_shift_mm_per_s": null, "quadrupole_splitting_mm_per_s": -0.17, "Vzz_1e21_V_per_m2": -1.61, "asymmetry": 0.2, "Vzz_axis": "along c", "contact_hyperfine_field_T": null}}}, "ground_state": {"method": "r²SCAN", "program": "dft", "energy_above_hull_meV_per_atom": 19, "magnetic_order": "antiferromagnetic"}, "notes_on_the_results": {"notes": ["The parameters are for atoms at rest. Velocities are for the γ ray of 77.3 keV. The splitting has the sign of eQVzz, for the ground level's tabulated quadrupole moment Q of +547 mb (Stone, IAEA, INDC(NDS)-0833, 2021).", "At Au the isomer shift comes out as +5.03 mm/s.", "At Au, a coarser mesh of k-points changes the quadrupole splitting by 0.02 mm/s.", "At Au the calculation gives a contact hyperfine field of zero.", "By Löwdin's projections in the DFT code, Au's d orbitals hold 9.45 electrons, and dxy + dx²−y² − (dxz + dyz)/2 − dz² is +0.01, with z along the axis of Vzz. These counts move charge from anions to cations, so they compare only between sites with like neighbours, and to about 0.03 electron. A positive imbalance makes Vzz more positive, but uneven p orbitals, which aren't counted, often outweigh it.", "The isomer shift is against a source in Pt, from the density at the nucleus by a straight line that is fitted to the measured shifts of 12 sites. It misses those by nearly a fifth of their range, so the shift isn't given as a value."]}, "run_times": {"this_property": ["r²SCAN single point with electric field gradients (16 atoms, 600 k-points, spin-polarised): 97 s on 16 vCPUs (AMD EPYC).", "r²SCAN single point with electric field gradients on a coarser k-mesh as a check (16 atoms, 7×7×7 k-mesh, spin-polarised): 3.4 min on 4 vCPUs (Intel Xeon).", "r²SCAN single point (16 atoms, 300 k-points, spin-polarised): 57 s on 16 vCPUs (AMD EPYC).", "Together these used 55 vCPU-minutes."]}}